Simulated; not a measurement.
{"fragment": "CH2CHCCH2", "formula": "C4H5", "face": "Ir(111)", "about": "Part of a network of reactions for the thermal atomic layer deposition of Ir on itself. The slab was cut from the crystal at rev-vdW-DF2's lattice (a = 3.859 Å), and is 11.1 Å thick, with its lowest 67% of atoms held. In rev-vdW-DF2's tests of this slab with Cl, CO and an adatom, a finer k-mesh than the energies' moved an energy of adsorption by up to 0.02 eV (1.0%), a wider cell (where the site was the same) by 0.05 eV (2.3%), and more held layers by 0.06 eV (2.9%), where the percentages are of those energies' mean size.", "method": "Plane-wave PAW DFT. rev-vdW-DF2 made the structures and vibrations, from starts that learned potentials proposed, and r²SCAN+rVV10, optB88-vdW and RPBE are single points on those structures. optB88-vdW is close kin to rev-vdW-DF2, so their agreement shows little, and RPBE has no dispersion, so it binds large fragments too weakly. A star marks what is adsorbed. Each fragment is alone in its cell on a clean face, where a film that grows is crowded and rough. Energies are electronic, with no zero-point energy unless they say so. The slab is Ir96, with its lowest 64 atoms held, in a cell of 1.03 nm² by 27.5 Å, with a dipole correction. Its k-mesh is 2×2 shifted for structures and 3×3 shifted for energies, which are extrapolated from a Gaussian smearing of 0.2 eV. Each energy had a search for lower electronic states. rev-vdW-DF2's also tested for a magnet, and the other methods have spin only where it found one. Free molecules and solids were relaxed in rev-vdW-DF2 too, in cells and meshes of their own, and each method has one cutoff for them and the slab. Atoms count as bonded within 1.22 times the sum of their covalent radii plus 0.1 Å, and hollows of different stacking aren't told apart. Wavenumbers are with the slab held still, so by the reduced mass the stretch of a bond to one of its atoms is too low, by up to about half where that atom is much the lighter.", "search": "The learned potential PET-MAD relaxed 112 starts, which were made by docking it at random sites. It then tried 64 changes to the lowest. Another learned potential relaxed 144 more starts. DFT relaxed 2 of the proposed structures.", "known_errors": ["Against 9 binding energies of H, O and small molecules on Ru, Rh and Ir, derived from measurements, the mean absolute error was 0.33 eV (29% of the mean size) in rev-vdW-DF2, 0.49 (43%) in r²SCAN+rVV10, 0.33 (29%) in optB88-vdW and 0.29 (25%) in RPBE. In rev-vdW-DF2, all of them were too strong. RPBE's error is mostly that of NH₃ and two alkanes, which it binds too weakly or not at all. In rev-vdW-DF2, 7 differences between them of over 0.2 eV (0.61 on average) were 25% off, and 100% had the right sign. So rev-vdW-DF2 missed our pass mark (0.2 eV and 25%, with differences under 50% off and 85% right in sign). Trends between faces are barely tested. No measured case had a halogen, a precursor or a large ligand, or was on Mo or a compound.", "A random 75 early fragments were searched again, about three times as hard and from another seed. In rev-vdW-DF2 that found a state over 0.1 eV lower (3% of a mean formation energy) in 6 of them, by at most 0.8 eV. The larger ones among them had had about 50 to 65 starts on PET-MAD, where later ones have 112."], "first_starts_that_became_something_else_on_PET-MAD": {"CH2CCH2CH*": 2}, "formation_energy_eV": {"reaction": "4 CH4(g) → CH2CHCCH2* + 5.5 H2(g)", "rev-vdW-DF2": 2.52, "r²SCAN+rVV10": 2.71, "optB88-vdW": 2.62, "RPBE": 4.14, "range": "1.62 eV, 54% of their mean size (0.19 eV without RPBE)", "signs": "agree"}, "in_rev-vdW-DF2": {"bonded": "C to 1 Ir (×3); C to 2 Ir", "bonds_to_the_slab_Å": {"C1–Ir(s)": [2.13], "C4–Ir(s)": [2.04, 2.35], "C5–Ir(s)": [2.2], "C7–Ir(s)": [2.12]}, "own_bonds_Å": {"C1–H2": 1.1, "C1–H3": 1.1, "C1–C4": 1.46, "C4–C5": 1.44, "C5–H6": 1.1, "C5–C7": 1.49, "C7–H8": 1.1, "C7–H9": 1.1}, "bader_charge_e": -0.29, "bader_charges_e": {"C1": -0.1, "H2": 0.05, "H3": 0.03, "C4": -0.2, "C5": -0.07, "H6": 0.04, "C7": -0.1, "H8": 0.02, "H9": 0.04}, "work_function_eV": {"clean": 5.75, "with_it": 5.03}, "d_band_centre_of_the_bonded_atoms_when_clean_eV": -2.13, "largest_move_of_a_slab_atom_Å": 0.11, "wavenumbers_cm-1": "146 175 222 329 413 453 488 544 551 702 731 843 914 975 1019 1036 1060 1122 1188 1338 1392 1399 2944 2959 2974 3013 3038", "poses_and_their_eV_above_it_on_the_structures_mesh": [["C to 1 Ir (×3); C to 2 Ir", 0.0], ["C to 1 Ir (×3); C to 2 Ir", 0.04]], "structure_Å": "C1 0.00 0.00 2.12; H2 -0.95 -0.40 2.49; H3 0.85 -0.29 2.75; C4 -0.03 1.40 1.69; C5 0.93 2.38 2.13; H6 1.68 2.06 2.87; C7 0.52 3.81 2.13; H8 1.28 4.46 2.58; H9 -0.46 3.98 2.61; Ir(s) 0.22 -0.53 0.07; Ir(s) -1.20 1.89 0.10; Ir(s) 1.61 1.91 0.10; Ir(s) 0.23 4.29 0.09"}, "run_times": ["a search for a fragment's poses with the learned potential PET-MAD (105 atoms): 394 s on 16 vCPUs (Intel Xeon).", "relaxations with a learned potential, and not DFT (105 atoms): 17 s on one shared H100.", "rev-vdW-DF2 relaxation of a slab, 3 runs (96 to 105 atoms): 58 to 205 s each on 16 vCPUs (AMD EPYC).", "rev-vdW-DF2 single point on a slab, with a search for lower electronic states, 3 runs (96 to 105 atoms): 30 to 469 s each on 16 vCPUs (AMD EPYC).", "r²SCAN+rVV10 single point on a slab, with a search for lower electronic states, 2 runs (96 to 105 atoms): 206 to 519 s each on 16 vCPUs (AMD EPYC, Intel Xeon).", "optB88-vdW single point on a slab, with a search for lower electronic states, 2 runs (96 to 105 atoms): 52 to 83 s each on 16 vCPUs (AMD EPYC).", "RPBE single point on a slab, with a search for lower electronic states, 2 runs (96 to 105 atoms): 39 to 98 s each on 16 vCPUs (AMD EPYC, Intel Xeon).", "rev-vdW-DF2 force constants of an adsorbate by finite differences in the DFT code, 2 runs (105 atoms): 574 to 650 s each on 16 vCPUs (AMD EPYC)."]}